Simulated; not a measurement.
{"formula": "CaAg2In3", "space_group": "Immm", "property": "electric field gradients and quadrupole couplings", "method": {"name": "r²SCAN", "program": "dft", "known_error": "In our tests on 74 crystals, 83 quadrupole couplings of various elements lay typically 10% from the measured ones, and within 25% four times in five, though small ones can be far off."}, "notes": ["The gradients are for atoms at rest. Vzz is the tensor's principal value of largest size. A coupling is the size of eQVzz/h, for the isotope's tabulated quadrupole moment Q (Stone, IAEA, INDC(NDS)-0833, 2021). A site's number counts its element's sites in the structure's order.", "Spin–orbit coupling is left out, which can move the gradients at and beside In. In our tests it moved some heavy elements' by next to nothing, and Bi's in Bi₂Se₃ by over half."], "caution": "Some of these results are doubtful; see the notes after them.", "structure": {"cell": {"a": 4.573, "b": 8.623, "c": 14.39}, "sites": [["Ca", "4i", 0, 0, 0.3729], ["Ag", "4g", 0, 0.3419, 0], ["Ag", "4j", 0.5, 0, 0.199], ["In", "4h", 0, 0.3374, 0.5], ["In", "8l", 0, 0.2026, 0.1751]], "relaxed_in": "r²SCAN", "starting_structure": "a calculated one from the Alexandria database"}, "values": {"sites": {"Ca": {"Vzz_1e21_V_per_m2": 1.38, "asymmetry": 0.03, "isotope": "43Ca", "quadrupole_coupling_size_MHz": 1.36, "highest_NQR_line_MHz": 0.292}, "Ag1": {"Vzz_1e21_V_per_m2": -3.57, "asymmetry": 0.53}, "Ag2": {"Vzz_1e21_V_per_m2": 4.56, "asymmetry": 0.78}, "In1": {"Vzz_1e21_V_per_m2": -15.5, "asymmetry": 0.62, "Vzz_axis": "along b (towards a neighbouring In)", "isotope": "115In", "quadrupole_coupling_size_MHz": 289, "highest_NQR_line_MHz": 46.7}, "In2": {"Vzz_1e21_V_per_m2": 7.28, "asymmetry": 0.99, "isotope": "115In", "quadrupole_coupling_size_MHz": 136, "highest_NQR_line_MHz": 20.7}}}, "ground_state": {"method": "r²SCAN", "program": "dft", "energy_above_hull_meV_per_atom": 53, "magnetic_order": "none"}, "notes_on_the_results": {"notes": ["At In2, a coarser mesh of k-points changes the gradient by 6%.", "By Löwdin's projections, In1's p orbital along the axis of Vzz holds 0.88 electrons, and the two across it 0.66 each on average; In2's p orbital along the axis of Vzz holds 0.67 electrons, and the two across it 0.79 each on average. These counts move charge from anions to cations, so they compare only between sites with like neighbours, and to about 0.03 electron. In our tests such counts followed large changes of a gradient, but not always those of about 10%.", "At Ca, Ag1 and Ag2, a coarser mesh of k-points may change the gradient by up to a quarter, or by 0.04 × 10²¹ V/m² where it is small.", "Where the asymmetry is near 1, Vzz's sign and axis say little."]}, "run_times": {"this_property": ["r²SCAN single point with electric field gradients, 2 runs (12 atoms): 12 s (324 k-points) and 20 s (768 k-points) on 16 vCPUs (AMD EPYC).", "r²SCAN single point (12 atoms, 324 k-points): 12 s on 16 vCPUs (AMD EPYC).", "Together these used 12 vCPU-minutes."]}}